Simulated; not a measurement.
{"formula": "K2AgP", "space_group": "Cmcm", "property": "refractive index and optical absorption", "method": {"name": "r²SCAN+rVV10 by independent particles, moved to HSE06's gap, without excitons, local fields, phonons or spin–orbit coupling", "program": "dft", "known_error": "In our tests on 54 crystals with direct gaps over 1.2 eV, it missed the refractive index measured below the gap by 3% on average, while Abbe numbers were about a quarter too high, and absorption near the edge was often only half the measured."}, "notes": ["The onsets share the error of HSE06's gap. In our tests on 80 compounds of Cu or Ag, HSE06 missed the measured gap by 0.35 eV on average, and was usually too narrow.", "The remaining notes are on the crystal's structure and ground state.", "The gap in r²SCAN+rVV10 is typically 20 to 30% too narrow, by our tests."], "caution": "Some of these results are doubtful; see the notes after them.", "values": {"refractive_index_at_long_wavelengths": 2.52, "electronic_permittivity": 6.34, "refractive_index_at_589_nm": 3.08, "refractive_index_at_589_nm_by_polarisation": {"along a": 2.54, "along b": 3.1, "along c": 3.51}, "birefringence_at_long_wavelengths": 0.446, "birefringence_at_589_nm": 0.968, "abbe_number": null, "onset_of_direct_absorption_at_1_per_μm_eV": 2.2, "onset_above_band_gap_eV": 0.37, "onset_of_direct_absorption_at_10_per_μm_eV": 2.46, "direct_absorption_at_589_nm_per_μm": 0.44, "efficiency_of_an_ideal_solar_cell_0.5_μm_thick_by_direct_absorption_percent": 16.9}, "structure": {"cell": {"a": 9.729, "b": 7.679, "c": 5.873}, "sites": [["K", "8g", 0.1704, 0.3605, 0.25], ["Ag", "4a", 0, 0, 0], ["P", "4c", 0, 0.7458, 0.25]], "relaxed_in": "r²SCAN+rVV10", "starting_structure": "a measured one from the Crystallography Open Database"}, "ground_state": {"method": "r²SCAN+rVV10", "program": "dft", "energy_above_hull_meV_per_atom": 0, "magnetic_order": "none"}, "notes_on_the_results": {"notes": ["Every transition is moved up by 0.43 eV, which makes the least direct gap 1.95 eV, as in HSE06. The band gap in HSE06 is 1.83 eV, and without phonons nothing is absorbed between the two.", "The transition across r²SCAN+rVV10's least direct gap, at Γ, is weak: its Kane energy 2|p|²/m is 0.29 eV, as a mean over polarisations (0.87 along a, 0.00 along b and 0.00 along c). The first transition at that point whose mean Kane energy is 1 eV or more lies 0.27 eV higher.", "Some polarisation reaches 1 per μm at 2.01 eV, and at 2.42 eV all of them do, a spread of 0.42 eV. By axis, it is first reached at 2.01 eV along a, 2.42 eV along b and 2.20 eV along c.", "Up to 9 eV, the mean ε₂, smoothed, has peaks of 8.6 at 2.8 eV, 11 at 3.7 eV and 6.5 at 5.2 eV.", "Light of 589 nm lies above the direct gap, so the index there is the real part of a complex one, which we haven't tested and which can change fast with the wavelength. The mean index rises by 0.7424 from 656 to 486 nm, for an Abbe number of 2.8, which doesn't count, since the crystal absorbs at or near those wavelengths.", "Sunlight (AM1.5G) offers 18.7 mA/cm² above the band gap of 1.83 eV, of which a film 500 nm thick on a mirror, with no reflection at its front, absorbs 12.1 by direct transitions. With only the radiative loss of a perfect absorber with that gap, a film's efficiency would be 16.9%."]}, "run_times": {"this_property": ["HSE06 single point with band energies (8 atoms, 105 k-points, bands at 5 k-points): 31 s on 16 vCPUs (Intel Xeon).", "r²SCAN+rVV10 single point with independent-particle optics, 2 runs (8 atoms, 105 k-points): 18 s (1 k-point for the optics, 16 empty bands) and 1.8 min (40 empty bands) on 4 vCPUs (AMD EPYC).", "Together these used 16 vCPU-minutes."]}}